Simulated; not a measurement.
{"formula": "In2AsP", "space_group": "I-42d", "property": "band gap", "method": {"name": "HSE06, without phonons or spin–orbit coupling, but for the values that name the coupling", "program": "dft"}, "notes": ["In our tests on 16 gaps under 4 eV, HSE06 with the coupling was 0.2 eV narrower than measured on average, and it can be 1 eV narrower in an ionic crystal."], "values": {"band_gap_eV": 0.91, "gap_type": "direct", "valence_top_at": "Γ", "conduction_bottom_at": "Γ", "least_direct_gap_eV": 0.91, "band_gap_with_spin_orbit_eV": 0.85}, "structure": {"cell": {"a": 5.984, "c": 11.958}, "sites": [["In", "8d", 0.2606, 0.25, 0.125], ["As", "4a", 0, 0, 0], ["P", "4b", 0, 0, 0.5]], "relaxed_in": "r²SCAN+rVV10", "starting_structure": "a calculated one from the Alexandria database"}, "ground_state": {"method": "r²SCAN+rVV10", "program": "dft", "energy_above_hull_meV_per_atom": 2, "band_gap_eV": 0.58, "magnetic_order": "none"}, "notes_on_the_results": {"notes": ["The gap with spin–orbit coupling is HSE06's, less the 0.06 eV that the coupling takes from the gap in r²SCAN on this structure."], "on_the_method": {"known_error": "In our tests on 27 semiconductors to which it gave under 1 eV, HSE06 missed the measured gap by 0.2 eV on average."}}, "run_times": {"this_property": ["HSE06 single point (8 atoms, 75 k-points): 19 s on 16 vCPUs (AMD EPYC).", "r²SCAN single point, 2 runs (8 atoms): 4 s (75 k-points) and 9 s (200 k-points) on 4 vCPUs (AMD EPYC).", "r²SCAN single point with band energies, 2 runs (8 atoms, 147 k-points): 8 s (bands at 3 k-points) and 14 s (bands at 70 k-points) on 4 vCPUs (AMD EPYC).", "r²SCAN+SOC single point with band energies (8 atoms, 75 k-points, with a search for the band edges): 34 s on 16 vCPUs (AMD EPYC).", "Together these used 16 vCPU-minutes.", "Of these, the runs added for a study of the band edges with spin–orbit coupling used 11 vCPU-minutes."]}}